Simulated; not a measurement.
{"formula": "BaTe", "space_group": "Fm-3m", "property": "Seebeck coefficient against doping and temperature", "of": {"carriers": "electrons"}, "method": {"name": "Boltzmann equation at a constant relaxation time, on r²SCAN's bands with spin–orbit coupling and without rVV10", "program": "The DFT code and BoltzTraP2 26.3.1"}, "notes": ["BoltzTraP2 interpolated the bands from 108 k-points that symmetry leaves distinct, and misses further points near the edges by about 1 meV.", "Each mass is that of one parabolic band with as many electrons and the same conductivity or Seebeck coefficient.", "While one sign of carrier conducts, the coefficient depends on how the relaxation time changes with energy, and not on its length. The second set of values has scattering in proportion to the density of states, which in doped crystals missed measurements by more, nearly always falling short, and sometimes had the wrong sign.", "The highest power factor is sought among the dopings of 10¹⁷ to 10²¹ per cm³ that give the coefficient the carriers' own sign, and leave the Fermi level within 0.5 eV of the gap.", "Doping only moves the Fermi level in the static crystal's bands, which is crude at 10²¹ per cm³. Phonon drag and polarons are left out, and whether the crystal can be so doped or so heated isn't calculated.", "The remaining notes are on the crystal's structure and ground state.", "The gap in r²SCAN+rVV10 is typically 20 to 30% too narrow, by our tests.", "With spin–orbit coupling a gap in r²SCAN+rVV10 is usually too narrow, so it needn't be nearer the real one than the gap without."], "caution": "Some of these results are doubtful; see the notes after them.", "values": {"net_doping_per_cm3": [1e+18, 1e+19, 1e+20, 1e+21], "seebeck_coefficient_microvolt_per_K": {"300 K": [-488, -293, -120, -30], "600 K": [-579, -382, -193, -59], "900 K": [-632, -435, -242, -86]}, "seebeck_coefficient_with_scattering_by_density_of_states_microvolt_per_K": {"300 K": [-438, -246, -86, -17], "600 K": [-530, -334, -151, -35], "900 K": [-583, -386, -196, -53]}, "conductivity_over_relaxation_time_1e18_per_ohm_m_s": {"300 K": [0.073, 0.73, 7.2, 65], "600 K": [0.071, 0.71, 7.0, 64], "900 K": [0.069, 0.69, 6.8, 63]}, "undoped_seebeck_coefficient_microvolt_per_K": {"900 K": -305}, "undoped_seebeck_coefficient_with_scattering_by_density_of_states_microvolt_per_K": {"900 K": -397}, "undoped_conductivity_over_relaxation_time_1e18_per_ohm_m_s": {"900 K": 0.00026}, "undoped_carriers_of_each_sign_per_cm3": {"900 K": 2400000000000000.0}, "fermi_level_above_the_conduction_band_bottom_eV": {"300 K": [-0.08, -0.02, 0.07, 0.35], "600 K": [-0.22, -0.1, 0.04, 0.35], "900 K": [-0.38, -0.2, 0.0, 0.34]}, "conductivity_mass_in_electron_masses": {"300 K": [0.39, 0.39, 0.39, 0.43], "600 K": [0.4, 0.4, 0.4, 0.44], "900 K": [0.41, 0.41, 0.41, 0.45]}, "seebeck_mass_in_electron_masses": {"300 K": [0.96, 0.96, 0.97, 1.0], "600 K": [0.97, 0.97, 0.98, 1.0], "900 K": [0.98, 0.98, 0.98, 1.0]}, "highest_power_factor_over_relaxation_time_1e10_W_per_m_K2_s": {"300 K": 10, "600 K": 29, "900 K": 51}, "doping_at_that_power_factor_per_cm3": {"300 K": 8e+19, "600 K": 2e+20, "900 K": 4e+20}, "seebeck_coefficient_at_that_power_factor_microvolt_per_K": {"300 K": -132, "600 K": -131, "900 K": -134}, "gap_of_these_bands_eV": 1.7}, "structure": {"cell": {"a": 7.016}, "sites": [["Ba", "4a", 0, 0, 0], ["Te", "4b", 0.5, 0.5, 0.5]], "relaxed_in": "r²SCAN+rVV10", "starting_structure": "a measured one from the Crystallography Open Database"}, "ground_state": {"method": "r²SCAN+rVV10", "program": "dft", "energy_above_hull_meV_per_atom": 0, "magnetic_order": "none"}, "notes_on_the_results": {"notes": ["The bands have a gap of 1.70 eV, against a gap of 1.96 eV without spin–orbit coupling.", "Within 0.3 eV of their bottom, the conduction bands have minima at X (3 valleys). Valleys with a barrier of under 15 meV between them count as one.", "The undoped values hang on the gap, and the coefficient above all on the assumption that electrons and holes have the same relaxation time. At 900 K they hold only for a perfect crystal, since a real one's defects can outnumber so few carriers. At 900 K the coefficient can be tens of μV/K off, since the sums count no state over 18 kT from the Fermi level. At 300 and 600 K the gap is too wide for the sums to give them."], "on_the_method": {"known_error": "In our only tests with gaps over 1 eV in r²SCAN, on three oxides and TiCoSb, whose gaps reach 2.2 eV, it fell short of all 14 measured coefficients, typically by a third."}}, "run_times": {"this_property": ["r²SCAN single point, 2 runs (2 atoms): 5 s (5×5×5 k-mesh) and 5 s (432 k-points) on 4 vCPUs (AMD EPYC).", "r²SCAN single point with band energies, 3 runs (2 atoms, 5×5×5 k-mesh): from 3 s (bands at 12 k-points) to 4 s (bands at 6 k-points) on 4 vCPUs (AMD EPYC), summing to 11 s.", "r²SCAN+SOC single point with band energies, 3 runs (2 atoms, 5×5×5 k-mesh): from 5 s (bands at 22 k-points) to 11 s (bands at 55 k-points) on 4 vCPUs (AMD EPYC), summing to 27 s.", "BoltzTraP2, band interpolation and Boltzmann transport (2 atoms, 4 bands, 108 irreducible k-points): 5 s on 4 vCPUs (AMD EPYC).", "BoltzTraP2, band interpolation and search for valleys (2 atoms, 4 bands, 108 irreducible k-points): 2 s on 4 vCPUs (AMD EPYC).", "Together these used 3.7 vCPU-minutes."]}}